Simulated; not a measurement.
{"formula": "CrPd6Pt", "space_group": "P4/mmm", "property": "magnetic moments under pressure", "method": {"name": "r²SCAN, from cells of slightly less and more volume with the shape and atoms relaxed, at 0 K", "program": "dft", "known_error": "In our tests of r²SCAN on three strongly magnetic metals, the net moment's fall with pressure was within 12% of the measured one in two of them, but three times too small in YFe₂, and in 29 crystals whose d ln m/d ln V was 1 or more, another meta-GGA found no magnetic order in half, and typically differed by a factor of two in the rest."}, "notes": ["The values leave out spin–orbit coupling.", "The remaining notes are on the crystal's structure and ground state.", "r²SCAN puts the magnetic metals Cr, Fe and Co too low in energy beside many of their compounds, so one that has been made can seem unstable, most of all where that element is among its competing phases.", "r²SCAN can give a metal moments that are too large, or that the real one lacks, and can choose the wrong order."], "values": {"log_moment_slope_with_log_volume": 0.75, "hydrostatic_bulk_modulus_GPa": 186}, "structure": {"cell": {"a": 5.488, "c": 3.942}, "sites": [["Cr", "1a", 0, 0, 0], ["Pd", "2f", 0, 0.5, 0], ["Pd", "4k", 0.2473, 0.2473, 0.5], ["Pt", "1c", 0.5, 0.5, 0]], "relaxed_in": "r²SCAN", "starting_structure": "a calculated one from the Alexandria database"}, "ground_state": {"method": "r²SCAN", "program": "dft", "energy_above_hull_meV_per_atom": 36, "magnetic_order": "antiferromagnetic"}, "notes_on_the_results": {"notes": ["With 2% less and more volume (steps of 0.02 in ln V), and the shape and atoms relaxed, in the same magnetic order, the pressure changes by +3.92 and −3.52 GPa, which is a bulk modulus of 186 GPa. Each 1% of volume changes a by 0.30% and c by 0.39%.", "The integral of the spin density's size, which is 0.55 μB per atom, changes by −1.54% when squeezed and by +1.47% when stretched, so d ln m/d ln V is 0.75."]}, "run_times": {"this_property": ["r²SCAN relaxation in a fixed cell, 7 runs (16 atoms, 392 k-points, spin-polarised): from 28 s (1 step) to 51 s (2 steps) on 16 vCPUs (Intel Xeon), summing to 4.3 min."]}}